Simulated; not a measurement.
{"formula": "SnO", "space_group": "P4/nmm", "property": "a dopant's or impurity's charge states, levels and formation energy", "of": {"defect": "interstitial P"}, "series": ["Guests between the atoms in SnO (P4/nmm)", "P between the atoms in different crystals"], "results": {"r²SCAN+rVV10": {"method": {"name": "r²SCAN+rVV10 supercell at one k-point, searched from several starting structures in PBEsol, corrected for its size, and set against HSE06's band edges, with the energies of the states that are stable or nearly so from a larger supercell of 100 atoms at four k-points", "program": "VASP 6.6.1 for the supercells and the alignment of the band edges, and our DFT code for the host's permittivities, gap in HSE06 and competing phases, with our own scripts for the search, the relaxations and the size correction", "known_error": "As it's run here, against 10 measured levels of interstitials (all in Si or Ge), this method was 0.08 eV off on average, or 7% of the gap (18% at worst), where guessing mid-gap is 27% off. Any that it didn't find in the gap (2) count as at its edge. That passed our mark. For impurities of all sorts it missed our pass mark in Ge, since it lacked over a fifth of the levels and it often mistook the change from one guest to another: 29 levels were 24% of the gap off on average, and mostly too high. The tests of the method as it's run here weren't blind: the calculation, and our rules for which values count, were refined after results on those cases had been seen, though nothing was fitted to them. Formation energies were checked only for 8 interstitial 3d metals in Si, and were 0.43 eV (16%) from measured ones on average, and mostly too low.", "formation_energies": "They are VASP's, all lowered by 0.02 eV, which is our DFT code's difference from it on single points at a charge of −1, each with its own elements. That is because VASP's PAW files here are lighter."}, "values": {"host_band_gap_in_HSE06_eV": 0.27, "stable_charges": [0, -1], "further_charges_may_be_stable": true, "transition_levels": [{"charges": "0/-1", "rests_on": "a hydrogen-like model with r²SCAN's band mass", "above_valence_band_eV": 0.11, "below_conduction_band_eV": 0.16, "kind": "shallow acceptor"}], "formation_energy_with_fermi_level_at_valence_band_top_eV": {"0": 3.83, "-1": 3.94}, "formation_energy_with_fermi_level_in_mid_gap_eV": 3.81, "growth_for_these_energies": {"favours_the_defect": "most", "chemical_potentials_from_elements_at_0_K_eV": {"P": -1.46}, "in_equilibrium_with": ["the phases into which the crystal would decompose, in its place", "elemental Sn", "solid Sn₄O(PO₄)₂ from the Materials Project", "solid SnO₂ from the Materials Project"]}}, "bader_charges": {"method": "Bader's partition of r²SCAN+rVV10's density in our DFT code, on VASP's structures and spins, in units of e. They are usually much smaller than formal charges.", "by_the_cell's_charge": {"−1": {"guest": -1.09, "nearest_neighbours": [{"element": "Sn", "count": 5, "mean_charge": 1.41, "in_the_perfect_crystal": 1.33}]}}}, "second_code": {"method": "Our DFT code repeated the stable states in r²SCAN+rVV10 as single points on VASP's structures and spins, with its own PAW files and its own energies of the elements. It then searched each for a lower electronic state, with the spin free and the atoms held. The structures, the band edges, any change in a larger supercell and any hydrogen-like estimate are taken from the first calculation, so those aren't checked.", "formation_energy_from_the_elements_in_mid_gap": {"VASP_eV": 2.37, "dft_eV": 2.35, "difference_as_percent": -0.9}, "search_by_charge": {"−1": "It found no state more than 0.05 eV lower."}}}, "HSE06": {"method": {"name": "HSE06 supercell at one k-point, with the atoms relaxed from where r²SCAN+rVV10 left them after a search in PBEsol, and corrected for its size, with r²SCAN+rVV10's changes of energy in a larger supercell of 100 atoms at four k-points", "program": "Our DFT code, after the semilocal runs in VASP 6.6.1, with our own scripts for the search, the relaxations and the size correction", "known_error": "As it's run here, against 9 measured levels of interstitials (all in Si or Ge), this method was 0.13 eV off on average, or 12% of the gap (28% at worst), where guessing mid-gap is 26% off. Any that it didn't find in the gap (2) count as at its edge. That missed our pass mark, since it lacked over a fifth of the levels. It gave no value for 1 more. For impurities of all sorts it missed our pass mark in Ge, since it lacked over a fifth of the levels and it often mistook the change from one guest to another: 30 levels were 24% of the gap off on average, and mostly too high. The tests of the method as it's run here weren't blind: the calculation, and our rules for which values count, were refined after results on those cases had been seen, though nothing was fitted to them."}, "values": {"host_band_gap_eV": 0.33, "stable_charges": [0, -1], "further_charges_may_be_stable": true, "transition_levels": [{"charges": "0/-1", "rests_on": "a hydrogen-like model with r²SCAN's band mass", "above_valence_band_eV": 0.11, "below_conduction_band_eV": 0.22, "kind": "shallow acceptor"}]}}, "DD-RSH-CAM": {"method": {"name": "DD-RSH-CAM supercell at one k-point, with the atoms relaxed from where r²SCAN+rVV10 left them after a search in PBEsol, and corrected for its size, with r²SCAN+rVV10's changes of energy in a larger supercell of 100 atoms at four k-points", "program": "Our DFT code, after the semilocal runs in VASP 6.6.1, with our own scripts for the search, the relaxations and the size correction", "known_error": "As it's run here, against 9 measured levels of interstitials (all in Si or Ge), this method was 0.23 eV off on average, or 20% of the gap (54% at worst), and mostly too high, where guessing mid-gap is 26% off. Any that it didn't find in the gap (2) count as at its edge. That missed our pass mark, since it lacked over a fifth of the levels. It gave no value for 1 more. For impurities of all sorts it missed our pass mark in Ge, since it lacked over a fifth of the levels and it often mistook the change from one guest to another: 30 levels were 23% of the gap off on average, and mostly too high. The tests of the method as it's run here weren't blind: the calculation, and our rules for which values count, were refined after results on those cases had been seen, though nothing was fitted to them."}, "values": {"host_band_gap_eV": 0.56, "stable_charges": [0, -1], "further_charges_may_be_stable": true, "transition_levels": [{"charges": "0/-1", "rests_on": "a hydrogen-like model with r²SCAN's band mass", "above_valence_band_eV": 0.11, "below_conduction_band_eV": 0.45, "kind": "shallow acceptor"}]}}}, "agreement": "The functionals r²SCAN+rVV10, HSE06 and DD-RSH-CAM agree that this defect can turn negative (an acceptor level), and that it is stable at a charge of 0 and −1. A level counts here however deep it is, and needn't dope the crystal. Further charges may be stable in each. The one level that can be compared is (0/−1): r²SCAN+rVV10, HSE06 and DD-RSH-CAM make it shallow by the same hydrogen-like model, and differ by 21% of the gap. These results aren't independent: the hybrids start from r²SCAN+rVV10's structures and spins, or from each other's, and try no other charge, and r²SCAN+rVV10 takes HSE06's band edges.", "formation_energy_from_the_elements_in_mid_gap": {"about": "The guest comes from its element at 0 K, and any atom that it replaces returns to its own, so no compound limits their chemical potentials. The Fermi level is in the middle of HSE06's gap, and each method has its own lowest charge there. The elements have r²SCAN's structures and magnetic orders in each method, but for weak moments and moves worth under 0.05 eV, and any change that r²SCAN found in a larger supercell is added in each. Unless it's noted otherwise, the r²SCAN and rev-vdW-DF2 values are VASP's, shifted by our DFT code's difference from it on single points in r²SCAN. The HSE06 value comes from the same code and supercells as its levels, with no dispersion forces. The rev-vdW-DF2 value comes from single points in VASP on r²SCAN's structures and spins, at each charge within 0.5 eV of the lowest in r²SCAN. HSE06's and rev-vdW-DF2's formation energies haven't been checked against measurements.", "r²SCAN+rVV10": {"program": "VASP, shifted towards our DFT code", "charge": -1, "energy_eV": 2.35}, "HSE06": {"program": "our DFT code", "charge": -1, "energy_eV": 2.46, "by_charge_with_fermi_level_at_valence_band_top_eV": {"−1": 2.63}}, "rev-vdW-DF2": {"program": "VASP, shifted towards our DFT code", "charge": -1, "energy_eV": 2.41}, "agreement": {"on_the_sign": "they agree", "spread_eV": 0.11, "spread_as_percent_of_the_mean_size": 5}}, "explaining_quantities": {"about": "These are for the first supercell, and the charges that came out stable, except those whose energy is only an estimate. Each functional relaxes from the last one's structure, and stops once it's predicted to gain under 8 meV more (16 in r²SCAN, after its first step), so distances may be a few hundredths of an Å off its own minimum, or still the last one's. One k-point can split bonds that should be equal, by as much as 6% for a soft centre in a narrow gap, and so a splitting of that size doesn't show a real distortion. A guest's move off its site may be false too. Orbitals are Kohn–Sham ones at the supercell's one k-point, which misses the band edges, and count from that functional's own valence-band top with no correction for the cell's charge, so they aren't transition levels. The nearest atoms needn't all be bonded.", "host_band_edges_on_r²SCAN+rVV10's_structure_with_the_mean_potentials_aligned": {"r²SCAN+rVV10": {"valence_band_top_eV": 0.0, "conduction_band_bottom_eV": 0.03}, "HSE06": {"valence_band_top_eV": -0.16, "conduction_band_bottom_eV": 0.11}}, "host_static_permittivity_in_r²SCAN_principal_values": [12.6, 22.2, 22.2], "r²SCAN+rVV10": {"moments_and_shares": "within VASP's atomic spheres", "by_charge": {"-1": {"nearest_atoms_Å": {"Sn": [2.31, 2.77, 2.78, 2.78, 2.78]}, "largest_move_of_a_host_atom_Å": 0.77, "the_cell's_moment_μB": 0, "highest_filled_orbital": {"eV": -0.23, "percent_on_the_guest": 4}, "lowest_empty_orbital": {"eV": 1.1, "percent_on_the_guest": 2}}}}, "HSE06": {"moments_and_shares": "Hirshfeld's and Voronoi's, in our DFT code", "by_charge": {"-1": {"nearest_atoms_Å": {"Sn": [2.31, 2.75, 2.77, 2.77, 2.77], "O": [2.89]}, "largest_move_of_a_host_atom_Å": 0.74, "the_cell's_moment_μB": 0, "highest_filled_orbital": {"eV": -0.31, "percent_on_the_guest": 5}, "lowest_empty_orbital": {"eV": 1.47, "percent_on_the_guest": 2}}}}, "DD-RSH-CAM": {"moments_and_shares": "Hirshfeld's and Voronoi's, in our DFT code", "by_charge": {"-1": {"nearest_atoms_Å": {"Sn": [2.3, 2.75, 2.76, 2.76, 2.77]}, "largest_move_of_a_host_atom_Å": 0.73, "the_cell's_moment_μB": 0, "highest_filled_orbital": {"eV": -0.33, "percent_on_the_guest": 5}, "lowest_empty_orbital": {"eV": 1.67, "percent_on_the_guest": 2}}}}}, "structure": {"host": {"relaxed_in": "r²SCAN+rVV10", "relaxed_by": "our DFT code", "origin_choice": 2, "cell": {"a": 3.795, "c": 4.767}, "sites": [["Sn", "2c", 0.25, 0.25, 0.2403], ["O", "2a", 0.75, 0.25, 0]], "starting_structure": "a measured one from the Crystallography Open Database"}, "defect_in_r²SCAN+rVV10": {"supercell_vectors_Å": [[7.589, -3.795, 4.767], [3.795, 7.589, -4.767], [-3.795, 7.589, 4.767]], "the_16_nearest_atoms_from_the_guest_by_charge_Å": {"-1": [["Sn", -0.01, -0.03, 2.31], ["Sn", -1.85, 1.85, -0.91], ["Sn", -1.86, -1.86, -0.89], ["Sn", 1.89, 1.83, -0.91], ["Sn", 1.86, -1.86, -0.91], ["O", 0.0, 1.94, -2.18], ["O", -0.01, -1.96, -2.17], ["O", -1.97, -0.02, -2.18], ["O", 1.98, -0.01, -2.19], ["Sn", 0.0, -0.01, -3.26], ["O", 1.94, 0.0, 3.01], ["O", -1.96, -0.07, 3.0], ["O", -0.03, 1.89, 3.06], ["O", 0.02, -1.95, 3.05], ["Sn", -0.05, 3.67, 1.59], ["Sn", 3.73, -0.02, 1.56]]}}}, "notes": {"on all the methods": ["Charges from −1 to −3 were calculated, in a supercell of 48 atoms whose images lie 9.7 Å apart. There, at one mean-value k-point, away from Γ, VASP relaxed 23 defect structures with PBEsol, and then, with r²SCAN+rVV10, the best at each charge that the defect held. A relaxation stops, often at its first step in the second functional, once it is predicted to gain under 4 meV more in the first or 8 meV in the second (16 after its first step), and that gain is counted. One that runs out of steps may have up to 50 meV left. The size correction (after Kumagai and Oba) uses a static permittivity of 13 to 22 by axis. That permittivity may not be converged. Of the structures in PBEsol, 12 began from random places, at a charge of −1. Where PBEsol left other forms near the best there, the lowest few were relaxed in r²SCAN+rVV10 too. Last, two in PBEsol began from the best structure of a nearby charge. That stage found no clearly lower state that is counted.", "No run was made at a charge of 0, so a deeper state there isn't ruled out. No run was made at a positive charge, since the search stops where PBEsol shows no level of the defect's own for more holes, so such a state isn't ruled out.", "Only its likeliest places and some random ones were calculated, so a lower one may have been missed.", "A guest that takes a host atom's site, and leaves that atom between the others, can count as this defect too, but the search often misses such forms. The values aren't compared with those of the two as separate defects, which may cost less.", "Only the nearest neighbours are listed, so longer bonds may be left out.", "Every value leaves out spin–orbit coupling.", "The host was relaxed with its symmetry kept. On a coarser k-mesh that both codes took, VASP's gap with the supercell's PAW files differs from our DFT code's in HSE06 by +0.017 eV (+6.2%), and in DD-RSH-CAM by +0.030 eV (+8.4%).", "DD-RSH-CAM's share of exact exchange comes from the electronic permittivity in r²SCAN, and wasn't made self-consistent. Fitted to the screening in the random-phase approximation on r²SCAN's bands, its inverse range is 1.30 Å⁻¹.", "The search can still miss a lower structure. In 91 settled defects of a random sample, twelve further random starting structures at each charge that they held lowered the least energy at some Fermi level by over 0.1 eV in 11, in r²SCAN's first supercell. The median of those falls was 0.4 eV (17% of the gap), and the largest 1.9 eV. Counting unstable charges too, 27 of 424 states fell by over 0.1 eV. This record's values include no such further random structures.", "To scale any error here, 0.1 eV is 37% of this crystal's gap in HSE06. The tests and other runs of ours that the methods' notes cite mostly used earlier builds of the programs."], "on r²SCAN+rVV10": ["Aligned by the mean electrostatic potential, HSE06's valence-band top lies 0.16 eV below r²SCAN+rVV10's, and its conduction-band bottom 0.08 eV above r²SCAN+rVV10's, whose gap is 0.03 eV with the supercell's settings. Since its bands meet or nearly do, r²SCAN+rVV10's edges needn't be the same states as HSE06's, so whatever rests on them is rough. Unless it is said below, a deep level stays put while those edges move, so its depth changes by that edge's shift.", "With r²SCAN+rVV10, VASP also relaxed the states that are stable or nearly so in a larger supercell, of 100 atoms whose images lie 12.3 Å apart, and corrected them likewise. That changed their energies by −0.21 eV at −1. In that cell they and the perfect crystal were last relaxed with four k-points in place of one, which by itself changed their energies by up to 0.18 eV. The results include those changes, while the structures are the first cell's. Any other charge takes the change of the nearest one that was repeated. Counting from the valence-band top, the first cell alone gave (0/−1) shallow, about 0.11 eV from the valence-band top by a hydrogen-like model. A still larger cell might move the formation energy by up to as much again, either way.", "The level (0/−1) is shallow: no supercell had that charge, and a hydrogen-like model with a calculated band mass of 2.6 free-electron masses binds it by roughly 0.11 eV.", "At a charge of −1, it has 5 Sn at 2.31 to 2.78 Å, and one Sn atom has moved 0.8 Å away from it.", "These energies put the crystal 40 meV per atom above its competing phases of other formulas, so it is taken as level with them, which narrows the chemical potentials' range or fixes them. From its element at 0 K, whatever else that would form, it costs 1.46 eV less.", "With the Fermi level at the valence-band top, the formation energy is 6.44 eV at a charge of −2 and 7.32 eV at −3. By these runs those charges are never stable, and in a larger cell the defect may not keep them.", "O₂ is taken as no richer than at 1000 K and 1 bar, and all else is at 0 K.", "The chemical potentials rest on energies at 0 K in r²SCAN+rVV10, by our DFT code, of the elements, the host and any competing phases, each relaxed within its symmetry and searched for lower magnetic states in small cells. Those phases were picked from lists of known and predicted crystals by earlier calculations and learned potentials' estimates, so one may have been missed. Unmeasured cells that seem to be only the host with a little of the guest weren't counted."], "on HSE06": ["Our DFT code then relaxed the perfect cell and three of the defect's structures in HSE06, on the same lattice but without dispersion forces. The perfect cell's atoms moved by up to 0.02 Å, which gained 0.05 eV, and the defect's structures were given the same moves beforehand. The valence-band top and the gap of 0.33 eV are HSE06's by our DFT code for the crystal's own cell, whose atoms were relaxed likewise, but on a k-mesh and with its symmetry kept. That widened the gap by 0.06 eV.", "At each structure's end our DFT code searched for a lower electronic state, with the net spin free. The atoms were held in that search, so it can miss a state that is lower only once they have moved. For the states that count it found none more than 0.03 eV lower.", "With r²SCAN+rVV10, VASP also relaxed the states that are stable or nearly so in a larger supercell, of 100 atoms whose images lie 12.3 Å apart, and corrected them likewise. That changed their energies by −0.21 eV at −1. In that cell they and the perfect crystal were last relaxed with four k-points in place of one, which by itself changed their energies by up to 0.18 eV. HSE06 wasn't run in that cell, and its energies at those charges are given the same changes. Any other charge takes the change of the nearest one that was repeated.", "As the Fermi level rises through the gap, the defect's charge goes from 0 to −1. (0/−1) is shallow: no supercell had that charge, and a hydrogen-like model with a calculated band mass of 2.6 free-electron masses binds it by roughly 0.11 eV. No positive state was found to be stable in the gap.", "Counting from the valence-band top, the study from r²SCAN+rVV10's energies, in HSE06's gap of 0.27 eV on r²SCAN's structure, has (0/−1) shallow, about 0.11 eV from the valence-band top by a hydrogen-like model.", "At a charge of −1, it has 5 Sn at 2.31 to 2.77 Å, and one Sn atom has moved 0.7 Å away from it.", "The defect's own relaxation in HSE06 gained 0.03 eV at −1, 0.03 eV at −2 and 0.03 eV at −3.", "A shallow level's depth isn't the hybrid's own, since the model takes the mass and permittivity that the study in r²SCAN used."], "on DD-RSH-CAM": ["Our DFT code then relaxed the perfect cell and three of the defect's structures in DD-RSH-CAM, on the same lattice but without dispersion forces. The perfect cell's atoms moved by up to 0.03 Å, which gained 0.26 eV, and the defect's structures were given the same moves beforehand. The valence-band top and the gap of 0.56 eV are DD-RSH-CAM's by our DFT code for the crystal's own cell, whose atoms were relaxed likewise, but on a k-mesh and with its symmetry kept. That widened the gap by 0.20 eV. DD-RSH-CAM's share of exact exchange falls from 100% at short range to 13% at long range, which is the inverse of the crystal's electronic permittivity, and is half way between at 0.4 Å.", "At each structure's end our DFT code searched for a lower electronic state, with the net spin free. The atoms were held in that search, so it can miss a state that is lower only once they have moved. For the states that count it found none more than 0.03 eV lower.", "With r²SCAN+rVV10, VASP also relaxed the states that are stable or nearly so in a larger supercell, of 100 atoms whose images lie 12.3 Å apart, and corrected them likewise. That changed their energies by −0.21 eV at −1. In that cell they and the perfect crystal were last relaxed with four k-points in place of one, which by itself changed their energies by up to 0.18 eV. DD-RSH-CAM wasn't run in that cell, and its energies at those charges are given the same changes. Any other charge takes the change of the nearest one that was repeated.", "As the Fermi level rises through the gap, the defect's charge goes from 0 to −1. (0/−1) is shallow: no supercell had that charge, and a hydrogen-like model with a calculated band mass of 2.6 free-electron masses binds it by roughly 0.11 eV. No positive state was found to be stable in the gap.", "Counting from the valence-band top, the study from r²SCAN+rVV10's energies, in HSE06's gap of 0.3 eV, has (0/−1) shallow, about 0.11 eV from the valence-band top by a hydrogen-like model.", "At a charge of −1, it has 5 Sn at 2.30 to 2.77 Å, and one Sn atom has moved 0.7 Å away from it.", "The defect's own relaxation in DD-RSH-CAM gained 0.04 eV at −1, 0.05 eV at −2 and 0.05 eV at −3.", "A shallow level's depth isn't the hybrid's own, since the model takes the mass and permittivity that the study in r²SCAN used. In our tests on oxides of Zn, Cd or main-group metals, DD-RSH-CAM's gap was usually wider than the measured one, in nine of them by 0.7 eV on average. So this gap may be too wide, and levels may lie nearer one edge or both than is given."]}, "run_times": ["HSE06 single point, with a search for lower states, in our DFT code (48 atoms): 163 s on 8 vCPUs (AMD EPYC).", "HSE06 relaxation, with a search for lower states, in our DFT code, 4 runs (48 to 49 atoms): 127 to 564 s each on 8 vCPUs (AMD EPYC, Intel Xeon).", "HSE06 band edges of the host in our DFT code (4 atoms): 5 s on 16 vCPUs (AMD EPYC).", "HSE06 relaxation of the host's own cell in our DFT code (4 atoms): 30 s on 8 vCPUs (Intel Xeon).", "HSE06 band edges of the host in our DFT code (4 atoms): 15 s on 8 vCPUs (AMD EPYC).", "DD-RSH-CAM single point, with a search for lower states, in our DFT code (48 atoms): 249 s on 8 vCPUs (AMD EPYC).", "DD-RSH-CAM relaxation, with a search for lower states, in our DFT code, 4 runs (48 to 49 atoms): 233 to 1,412 s each on 8 vCPUs (AMD EPYC, Intel Xeon).", "DD-RSH-CAM band edges of the host in our DFT code (4 atoms): 12 s on 16 vCPUs (AMD EPYC).", "DD-RSH-CAM relaxation of the host's own cell in our DFT code (4 atoms): 20 s on 8 vCPUs (AMD EPYC).", "DD-RSH-CAM band edges of the host in our DFT code (4 atoms): 45 s on 8 vCPUs (Intel Xeon).", "HSE06 single point of a reference in our DFT code (4 atoms): 20 s on 8 vCPUs (AMD EPYC).", "r²SCAN+rVV10 single point, with a search for lower states, in our DFT code, 2 runs (48 to 49 atoms): 29 to 30 s each on 8 vCPUs (AMD EPYC).", "r²SCAN+rVV10 single point of a reference in our DFT code (4 atoms): 3 s on 8 vCPUs (AMD EPYC)."]}